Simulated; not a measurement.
{"formula": "Rb3CoO2", "space_group": "Pnma", "property": "effective masses", "method": {"name": "r²SCAN without spin–orbit coupling or phonons, as the bare bands' conductivity masses, averaged over each edge's carriers at 300 K", "program": "The DFT code and BoltzTraP2 26.3.1", "known_error": "We have no test on magnets or on bands as narrow as its holes', whose masses depend strongly on the functional, and whose real carriers often hop as small polarons."}, "notes": ["A carrier's mass is the harmonic mean over directions.", "The distance to the next band is the least at one k-point, among the states within 0.1 eV of the edge.", "The moments are held in their order, which a real crystal may have lost at 300 K. Another order, even of nearly the same energy, can halve or double a heavy mass.", "Values are capped at 50 mₑ. A heavier mass is only rough, and the interpolation's noise can make it far too light.", "Coordinates of k are in the reciprocal axes of the conventional cell.", "The remaining notes are on the crystal's structure and ground state.", "r²SCAN can choose the wrong magnetic order, or give one to a crystal that really has none."], "caution": "Some of these results are doubtful; see the notes after them.", "structure": {"cell": {"a": 12.318, "b": 7.671, "c": 6.193}, "sites": [["Rb", "4c", 0.1022, 0.25, 0.2227], ["Rb", "8d", 0.1367, 0.0007, 0.6848], ["Co", "4c", 0.3808, 0.25, 0.6952], ["O", "4c", 0.2851, 0.25, 0.4862], ["O", "4c", 0.4703, 0.25, 0.9139]], "relaxed_in": "r²SCAN", "starting_structure": "a measured one from the Crystallography Open Database"}, "values": {"electron_mass_mₑ": 1.6, "electron_masses_by_direction_mₑ": {"along b": 1.3, "along a": 1.7, "along c": 1.9}, "electron_density_of_states_mass_mₑ": 3.3, "effective_density_of_conduction_states_at_300_K_per_cm3": 1.5e+20, "conduction_bottom_at": "near k = (0, 0.4, 0.17)", "distance_to_the_next_conduction_band_of_its_spin_eV": 0.0, "hole_mass_mₑ": "over 50", "hole_masses_by_direction_mₑ": {"along b": 34, "along c": 45, "along a": "over 50"}, "hole_density_of_states_mass_mₑ": 31, "effective_density_of_valence_states_at_300_K_per_cm3": 4.3e+21, "valence_top_at": "zone-boundary point k = (0, 0.5, 0)", "distance_to_the_next_valence_band_of_its_spin_eV": 0.0}, "ground_state": {"method": "r²SCAN", "program": "dft", "energy_above_hull_meV_per_atom": 0, "magnetic_order": "antiferromagnetic"}, "notes_on_the_results": {"notes": ["The valence band comes within 0.02 eV of its top at a point near k = (0, 0.4, 0.17) too.", "Holes, whose edge lies at the zone-boundary point k = (0, 0.5, 0): 34.1 mₑ along b, 45.1 along c and 4000 along a, with a harmonic mean of 58. Their band comes within 0.02 eV of that edge at a point near k = (0, 0.4, 0.17), where the gap counts as direct. Their density-of-states mass, with all bands and valleys, is 30.8 mₑ. Two bands of one spin meet at the edge.", "The gap of these bands, 1.45 eV, is well under HSE06's, 2.75, but HSE06 can overstate the gaps of such compounds, so either may be the nearer.", "The remaining notes are on the crystal's structure and ground state.", "Without a U, the gap in r²SCAN of a compound with moments on an open d shell can be several times too narrow."]}, "run_times": {"this_property": ["r²SCAN single point with band energies, 7 runs (24 atoms, 90 k-points, spin-polarised): from 84 s (bands at 2 k-points) to 3.7 min (bands at 320 k-points) on 16 vCPUs (AMD EPYC), summing to 19 min.", "BoltzTraP2, band interpolation and Boltzmann transport (24 atoms, 16 bands, 527 irreducible k-points): 10 s on 4 vCPUs (AMD EPYC).", "Together these used 5.2 vCPU-hours."]}}